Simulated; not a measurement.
{"formula": "YAgW2O8", "space_group": "P1", "property": "refractive index and optical absorption", "method": {"name": "r²SCAN by independent particles, moved to HSE06's gap, without excitons, local fields, phonons or spin–orbit coupling", "program": "dft", "known_error": "In our tests on 54 crystals with direct gaps over 1.2 eV, it missed the refractive index measured below the gap by 3% on average, while Abbe numbers were about a quarter too high, and absorption near the edge was often only half the measured."}, "notes": ["If p, d or f levels of W form a band edge, spin–orbit coupling mixes them, which can brighten a weak or forbidden transition, though not one that parity forbids, and can shrink the spread between polarisations.", "The onsets share the error of HSE06's gap. In our tests on 25 oxides of early transition metals to which it gave 2 to 4 eV, HSE06 missed the measured gap, mostly an edge of absorption, by 0.4 eV on average, and was usually too wide.", "Coordinates of k are in the reciprocal axes of the conventional cell.", "The remaining notes are on the crystal's structure and ground state.", "r²SCAN puts Cu's and Ag's filled d levels too high, so such a compound's gap is typically 0.8 to 1.5 eV too narrow, and can close."], "caution": "Some of these results are doubtful; see the notes after them.", "values": {"refractive_index_at_long_wavelengths": 2.15, "electronic_permittivity": 4.64, "refractive_index_at_589_nm": 2.22, "refractive_index_at_589_nm_by_polarisation": {"at 17° from b": 2.12, "at 15° from a": 2.21, "at 48° from c": 2.33}, "birefringence_at_long_wavelengths": 0.179, "birefringence_at_589_nm": 0.209, "abbe_number": 23, "onset_of_direct_absorption_at_1_per_μm_eV": 3.68, "onset_above_band_gap_eV": 0.19, "onset_of_direct_absorption_at_10_per_μm_eV": 4.22, "direct_absorption_at_589_nm_per_μm": 0, "efficiency_of_an_ideal_solar_cell_0.5_μm_thick_by_direct_absorption_percent": 0.6}, "structure": {"cell": {"a": 5.14, "b": 5.838, "c": 6.255, "alpha": 65.7, "beta": 67.66, "gamma": 88.08}, "sites": [["Ag", "1a", 0, 0, 0], ["Y", "1a", 0.5478, 0.5459, 0.9726], ["W", "1a", 0.2774, 0.9206, 0.439], ["W", "1a", 0.7574, 0.2698, 0.478], ["O", "1a", 0.1534, 0.2658, 0.2603], ["O", "1a", 0.2868, 0.7853, 0.2302], ["O", "1a", 0.3213, 0.6638, 0.697], ["O", "1a", 0.3839, 0.1296, 0.6436], ["O", "1a", 0.6364, 0.1254, 0.231], ["O", "1a", 0.7605, 0.5645, 0.222], ["O", "1a", 0.7901, 0.3734, 0.6964], ["O", "1a", 0.8691, 0.9063, 0.6406]], "relaxed_in": "r²SCAN", "starting_structure": "a calculated one from the Open Quantum Materials Database"}, "ground_state": {"method": "r²SCAN", "program": "dft", "energy_above_hull_meV_per_atom": 45, "magnetic_order": "none"}, "notes_on_the_results": {"notes": ["Every transition is moved up by 1.11 eV, which makes the least direct gap 3.64 eV, as in HSE06. The band gap in HSE06 is 3.49 eV, and without phonons nothing is absorbed between the two.", "The transition across r²SCAN's least direct gap, at a point near k = (−0.29, 0.43, 0.17), is weak: its Kane energy 2|p|²/m is 0.09 eV, as a mean over polarisations. The first transition at that point whose mean Kane energy is 1 eV or more lies 2.42 eV higher.", "Some polarisation reaches 1 per μm at 3.65 eV, and at 3.83 eV all of them do, a spread of 0.18 eV. The first polarisation lies at 56° from c and the last at 34° from b, 79° apart.", "Up to 11 eV, the mean ε₂, smoothed by 0.1 eV, has peaks of 3.2 at 5.2 eV and 6.0 at 6.8 eV.", "Spin–orbit coupling, which is left out, narrows the least direct gap by 0.09 eV, and may move the onsets by as much.", "The remaining notes are on the crystal's structure and ground state.", "The crystal's relaxation moved far from the starting structure.", "The crystal lies 45 meV per atom above another structure of this formula, one from the Materials Project in space group C2/m."]}, "run_times": {"this_property": ["HSE06 single point with band energies (12 atoms, 64 k-points, bands at 2 k-points): 43 s on 16 vCPUs (Intel Xeon).", "r²SCAN single point with independent-particle optics (12 atoms, 120 k-points, 60-point k-mesh for the optics, 103 bands, k·p interpolation between the k-points): 2.2 min on 4 vCPUs (Intel Xeon).", "r²SCAN single point with independent-particle optics (12 atoms, 120 k-points, 1 k-point for the optics, 34 empty bands): 75 s on 4 vCPUs (Intel Xeon).", "Together these used 25 vCPU-minutes."]}}